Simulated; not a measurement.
{"formula": "Nb2Ir2GaSb", "space_group": "I-42d", "property": "phonon spectrum", "method": {"name": "harmonic phonons by finite displacements in r²SCAN", "program": "The DFT code for the forces and phonopy 4.13 for the interpolation, with our own scripts for the force constants and sums", "known_error": "In our tests of r²SCAN on insulators without moments, the highest optical frequency at Γ, without any longitudinal shift, was typically 1.3% from the measured one (91 crystals) and the entropy at 298 K 1.2% (62), with nine in ten within about 6 and 4%, but one soft polar mode was 30% too low."}, "notes": ["The force constants are from frozen waves at 4 distinct wavevectors, on a superlattice that is at least 12 Å across.", "The LO–TO splitting is from Born charges and ε∞ found by perturbation theory with r²SCAN.", "The optical frequencies at Γ are without the shift of the longitudinal modes.", "The sums over the modes are given whether or not the crystal survives to each temperature, and leave out anharmonicity and thermal expansion.", "An instability between the calculated wavevectors could be missed, as could a weak one to a uniform strain.", "The Debye temperature is that of a Debye spectrum with the same mean frequency, and can lie far from the usual one, which rests on the sound waves.", "The dispersion's lines are in the reciprocal axes of the conventional cell, and run from Γ up to the wave that doubles the primitive cell. A point with * is interpolated, which is least sure for the lowest branches, and can make a real mode imaginary. At ζ = 0 the longitudinal modes have their shift for that direction.", "Wavevectors q are in the reciprocal axes of the conventional cell.", "The values leave out spin–orbit coupling.", "The remaining notes are on the crystal's structure and ground state.", "In an intermetallic compound, boride, carbide or silicide of a transition metal, the gap in r²SCAN can be too wide as well as too narrow."], "structure": {"cell": {"a": 6.107, "c": 12.198}, "sites": [["Nb", "8c", 0, 0, 0.2445], ["Ir", "8d", 0.2458, 0.25, 0.125], ["Ga", "4a", 0, 0, 0], ["Sb", "4b", 0, 0, 0.5]], "relaxed_in": "r²SCAN", "starting_structure": "a calculated one from the Open Quantum Materials Database"}, "values": {"has_imaginary_modes": false, "highest_frequency_cm-1": 263, "optical_frequencies_at_gamma_cm-1": [106, 106, 111, 111, 126, 138, 139, 139, 144, 145, 152, 152, 153, 166, 166, 178, 188, 188, 192, 193, 200, 203, 203, 212, 213, 214, 224, 224, 250, 251, 251, 257, 257], "highest_longitudinal_frequency_at_gamma_cm-1": 263, "frequencies_at_zone_boundary_cm-1": {"q = (0, 0, 1)": [71, 71, 72, 72, 111, 111, 111, 111, 124, 124, 136, 136, 160, 160, 162, 162, 171, 171, 180, 180, 183, 183, 183, 183, 211, 211, 217, 217, 237, 237, 244, 244, 252, 252, 254, 254], "q = (1/2, 0, 1/2)": [73, 75, 81, 84, 103, 104, 123, 123, 131, 133, 142, 144, 146, 155, 163, 167, 170, 172, 180, 184, 189, 190, 192, 198, 206, 211, 212, 218, 223, 223, 236, 241, 245, 254, 258, 258], "q = (1/2, 1/2, 0)": [87, 87, 95, 95, 95, 95, 103, 103, 141, 141, 164, 164, 167, 167, 174, 174, 181, 181, 183, 183, 188, 188, 192, 192, 206, 206, 210, 210, 219, 219, 229, 229, 242, 242, 255, 255]}, "dispersion_cm-1": {"(ζ, 0, 0)": {"ζ = 0": [0, 0, 0, 106, 106, 111, 111, 126, 138, 139, 140, 144, 145, 152, 152, 153, 166, 166, 178, 188, 188, 192, 193, 200, 203, 212, 213, 214, 224, 224, 241, 250, 251, 251, 257, 263], "ζ = 1/2*": [71, 73, 88, 88, 101, 103, 109, 123, 136, 137, 141, 144, 146, 157, 164, 165, 170, 178, 180, 181, 184, 191, 194, 198, 206, 211, 212, 220, 221, 224, 234, 243, 244, 253, 258, 259], "ζ = 1": [71, 71, 72, 72, 111, 111, 111, 111, 124, 124, 136, 136, 160, 160, 162, 162, 171, 171, 180, 180, 183, 183, 183, 183, 211, 211, 217, 217, 237, 237, 244, 244, 252, 252, 254, 254]}, "(ζ, ζ, 0)": {"ζ = 0": [0, 0, 0, 106, 106, 111, 111, 126, 138, 139, 140, 144, 145, 152, 152, 153, 166, 166, 178, 188, 188, 192, 193, 200, 203, 212, 213, 214, 224, 224, 241, 250, 251, 251, 257, 263], "ζ = 1/4*": [46, 54, 96, 101, 101, 108, 112, 114, 124, 142, 148, 152, 152, 154, 155, 163, 174, 176, 183, 185, 186, 190, 198, 199, 204, 212, 214, 215, 217, 221, 237, 241, 244, 252, 256, 260], "ζ = 1/2": [87, 87, 95, 95, 95, 95, 103, 103, 141, 141, 164, 164, 167, 167, 174, 174, 181, 181, 183, 183, 188, 188, 192, 192, 206, 206, 210, 210, 219, 219, 229, 229, 242, 242, 255, 255]}, "(0, 0, ζ)": {"ζ = 0": [0, 0, 0, 106, 106, 111, 111, 126, 138, 139, 139, 144, 145, 152, 152, 153, 166, 166, 178, 188, 188, 193, 198, 200, 203, 203, 213, 214, 224, 224, 249, 250, 251, 251, 257, 257], "ζ = 1/2*": [37, 37, 67, 97, 97, 111, 111, 116, 122, 137, 137, 151, 157, 157, 162, 162, 166, 172, 172, 180, 182, 187, 189, 189, 205, 205, 222, 222, 228, 229, 248, 248, 250, 252, 256, 256], "ζ = 1": [71, 71, 72, 72, 111, 111, 111, 111, 124, 124, 136, 136, 160, 160, 162, 162, 171, 171, 180, 180, 183, 183, 183, 183, 211, 211, 217, 217, 237, 237, 244, 244, 252, 252, 254, 254]}}, "density_of_states": {"bin_width_cm-1": 20, "percent_of_modes": [0, 0, 1, 3, 8, 9, 4, 13, 13, 15, 11, 9, 13, 0]}, "mean_frequency_cm-1": 172, "mean_frequency_by_element_cm-1": {"Nb": 203, "Ir": 142, "Ga": 174, "Sb": 169}, "debye_temperature_of_the_mean_frequency_K": 330, "widest_gap_cm-1": 0, "zero_point_energy_meV_per_atom": 32.0, "vibrational_free_energy_meV_per_atom": {"50 K": 32, "100 K": 29, "200 K": 11, "298 K": -17, "600 K": -146, "1000 K": -376}, "vibrational_entropy_J_per_K_mol_atoms": {"50 K": 2.4, "100 K": 9.7, "200 K": 22.8, "298 K": 31.9, "600 K": 48.8, "1000 K": 61.4}, "isochoric_heat_capacity_J_per_K_mol_atoms": {"50 K": 5.9, "100 K": 15.3, "200 K": 21.8, "298 K": 23.4, "600 K": 24.6, "1000 K": 24.8}, "isochoric_specific_heat_at_298_K_J_per_g_K": 0.185, "mean_on_site_force_constant_N_per_m": {"Nb": 240, "Ir": 257, "Ga": 130, "Sb": 223}, "rms_displacement_along_one_axis_at_298_K_Å": {"Nb": 0.057, "Ir": 0.057, "Ga": 0.07, "Sb": 0.06}, "rms_displacement_along_one_axis_at_0_K_Å": {"Nb": 0.032, "Ir": 0.027, "Ga": 0.039, "Sb": 0.031}, "rms_displacement_by_axis_at_298_K_Å": {"Nb": {"c": 0.056, "perpendicular to c": 0.057}, "Ir": {"c": 0.057, "perpendicular to c": 0.057}, "Ga": {"c": 0.068, "perpendicular to c": 0.071}, "Sb": {"c": 0.061, "perpendicular to c": 0.06}}}, "ground_state": {"method": "r²SCAN", "program": "dft", "energy_above_hull_meV_per_atom": 0, "magnetic_order": "none"}, "notes_on_the_results": {"notes": ["The zone's boundary is listed only where a wave doubles the cell. The softest mode there has 55% of its kinetic energy on Ir, 18% on Nb and 17% on Sb, and moves the atoms mostly perpendicular to c.", "The spectrum has no gap wider than 6 cm⁻¹."]}, "run_times": {"this_property": ["r²SCAN single point (12 atoms, 256 k-points): 32 s on 4 vCPUs (AMD EPYC).", "r²SCAN single point, 45 runs: from 21 s (12 atoms, 256 k-points) to 81 s (24 atoms, 128 k-points) on 16 vCPUs (AMD EPYC), summing to 41 min.", "r²SCAN DFPT permittivity and Born charges with their ground state (12 atoms, 200 k-points, further k-points of its own for the field's response): 66 s on 16 vCPUs (AMD EPYC).", "phonopy, phonon spectrum and thermal properties from given force constants (12 atoms): 3 s on 4 vCPUs (AMD EPYC).", "phonopy, phonon density of states from given force constants (12 atoms): 3 s on 4 vCPUs (AMD EPYC).", "phonopy, phonon dispersion from given force constants (12 atoms): 2 s on 4 vCPUs (AMD EPYC).", "Together these used 11 vCPU-hours."]}}